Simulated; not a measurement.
{"subject": "Diffusion of one Pd adatom at a B step (with a triangular microfacet) of Re(0001)", "series": ["Adatoms at a B step (with a triangular microfacet) of Re(0001), in which the adatom changes", "Pd adatoms at a B step (with a triangular microfacet) of metals' close-packed faces, in which the substrate's metal changes"], "substrate": "The cell has Re₁₀₈ and one adatom, in 8.25 × 19.58 Å at 90°, and is 25.1 Å high. It was cut from the hcp crystal (a = 2.752 Å in r²SCAN+rVV10, and r²SCAN+rVV10's c/a of 1.618), with close-packed rows along x, and its lowest 54 atoms are held. The slab is the vicinal (1 0 -1 8) face, whose straight steps have no kinks and lie only four or five rows apart. The clean slab was relaxed in each semilocal method, also from one random shake, which found nothing lower by over 0.02 eV. No other reconstruction was tried, whatever the real face does.", "method": {"r²SCAN+rVV10": "Plane-wave PAW in the DFT code, with a cutoff of 450 eV (the middle of a smooth one), 4 × 2 k-points shifted off Γ, Gaussian smearing of 0.15 eV extrapolated to zero, and a dipole correction. Sites and saddles were run without spin, unless a test of each found a lower magnetic state. Each site and saddle is converged to 0.03 eV/Å on DFT's own forces, and each saddle's DFT curvature along its path is negative or nearly zero, unless a doubt says otherwise. Forces had an SCF tolerance of 1e-6 eV an atom, which is looser than the default. Each energy had the default, and the program's search for lower electronic states.", "PBEsol": "Converged in the same way at its own lattice constant (-0.0%), with a cutoff of 420 eV. Its points began at r²SCAN+rVV10's, and it had no search of its own for other sites or paths.", "RPBE": "Converged in the same way at its own lattice constant (+1.2%), with a cutoff of 420 eV. Its points began at r²SCAN+rVV10's, and it had no search of its own for other sites or paths.", "search": "The learned potential PET-MAD-S v1.6.0, corrected to this case's 36 r²SCAN+rVV10 points, proposed the structures. From 17 unlike places it found 9 sites and traced 5 paths between sites, and 3 exchanges with one surface atom, of which DFT followed the lowest if it came within about 0.6 eV of the hops. Every energy here is DFT's, but which sites a saddle joins, and the stability of each point in other directions, rest on that corrected potential. An exchange that DFT didn't follow can still end far below the adatom's lowest site.", "left_out": "The energies have no zero-point or thermal part, and no spin–orbit coupling. The cell is neutral, and the surface has no defects but those named."}, "known_errors": ["Against 5 measured barriers along steps, r²SCAN+rVV10's median error is 35% (0.27 eV), and against 10 measured Ehrlich–Schwoebel barriers it is 0.15 eV (120% of their mean size), with 0.68 eV the worst. PBEsol's are 39% and 136%, and RPBE's 30% and 98%. Always guessing the median measured value would err by 18% and 0.05 eV (44%), so both miss our marks. It was noticed afterwards that one measured descent probably counts from a trap at the step's brink. Counted so, r²SCAN+rVV10's median error falls to 0.10 eV (85%), which still misses. Real steps have kinks, at which descent can be easier. On flat faces, mostly of metals, r²SCAN+rVV10's barriers have a median error of 26% against 87 measurements, which misses our mark of 20%.", "Against 26 measured adsorption energies of metal atoms, nearly all on metals, r²SCAN+rVV10's median error is 26% (0.53 eV; always guessing the measured median gives 15%), and it binds too strongly in 21. That misses our mark of 10%.", "A harder search from other starts, begun on another potential, was made for 7 random cases of this sort (1 slower one had not ended, and may do worse). It changed none of 27 barriers by over 0.03 eV, and 1 more had a value in only one of the searches. Rearranged structures are only met by chance, and it met one over 0.1 eV below the usual search's lowest in none of those cases.", "In 4 random cases at steps, one more layer with a finer k-mesh and more vacuum changed barriers by a mean of 0.02 eV (4% of their mean size) and at most 0.05 eV, and adsorption energies by a mean of 0.01 eV (1% or less of their mean size) and at most 0.01 eV. It changed one case's Ehrlich–Schwoebel barriers by more, from +0.09 to -0.06 eV by a hop, and from -0.07 to -0.16 by exchange. Wider terraces weren't tried. "], "meanings": "An adsorption energy is from the clean slab and the free atom, and is negative where the atom binds. The terrace's hop runs along the step, between the first and second rows behind the edge's own. A barrier for descending counts from the lowest site at the brink, or from the terrace's if the brink has none. An Ehrlich–Schwoebel barrier is the descent's saddle less that of the terrace's hop. In an exchange the adatom takes the place of an atom of the edge, and pushes it out to the step's foot. Exchange on the terrace and along the foot isn't covered, though on some (100) faces it is the terrace's easier move.", "energies_eV": {"barrier for hopping on the terrace": {"RPBE": 0.248}, "barrier for hopping along the step's foot": {"r²SCAN+rVV10": 0.428, "PBEsol": 0.473, "RPBE": 0.386}, "barrier for descending by a hop": {"r²SCAN+rVV10": 0.237, "RPBE": 0.184}, "Ehrlich–Schwoebel barrier, by a hop": {"r²SCAN+rVV10": 0.067, "PBEsol": 0.103, "RPBE": 0.027}, "energy at the step's foot, from the terrace": {"r²SCAN+rVV10": -0.658, "PBEsol": -0.68, "RPBE": -0.485}, "adsorption energy at the step's foot": {"r²SCAN+rVV10": -5.071, "PBEsol": -5.124, "RPBE": -3.883}}, "agreement_between_methods": ["The barrier for hopping along the step's foot spans 0.087 eV among these 3 methods, or 20% of their mean size.", "The adsorption energy at the step's foot spans 1.241 eV among these 3 methods, or 26% of their mean size.", "They agree on the sign of each energy that more than one of them gives."], "rates_per_second": {"about": "At 25, 100, 250 and 400 °C, for crossing one copy of that saddle from the site that its barrier counts from, by transition-state theory with no tunnelling or recrossing. Every method takes r²SCAN+rVV10's prefactors, which treat the adatom alone, on a held slab, as a quantum harmonic oscillator. The prefactors haven't been checked against measurements, and an error of 0.1 eV in a barrier changes a rate 49-fold at 25 °C and 5.6-fold at 400 °C.", "hopping on the terrace": {"prefactor": "2.4e12, 2.4e12, 2.4e12, 2.4e12 (from vibrations of 2.5, 2.6 and 5.4 THz at the site, and 2.7 and 5.4 THz across the saddle)", "r²SCAN+rVV10": "3.0e7, 2.9e8, 3.9e9, 1.6e10", "PBEsol": "1.7e7, 1.8e8, 2.8e9, 1.3e10", "RPBE": "1.6e8, 1.1e9, 9.9e9, 3.4e10", "fastest_over_slowest": "9.2, 5.9, 3.5, 2.7"}, "hopping along the step's foot": {"prefactor": "1.2e12, 1.2e12, 1.2e12, 1.2e12 (from vibrations of 1.8, 2.7 and 5.0 THz at the site, and 4.1 and 4.9 THz across the saddle)", "r²SCAN+rVV10": "7.1e4, 2.0e6, 9.2e7, 7.6e8", "PBEsol": "1.2e4, 5.0e5, 3.4e7, 3.5e8", "RPBE": "3.6e5, 7.5e6, 2.3e8, 1.6e9", "fastest_over_slowest": "30, 15, 6.9, 4.5"}, "descending by a hop": {"prefactor": "1.6e12, 1.6e12, 1.6e12, 1.6e12 (from vibrations of 2.0, 2.5 and 5.4 THz at the site, and 3.1 and 5.7 THz across the saddle)", "r²SCAN+rVV10": "1.6e8, 9.9e8, 8.2e9, 2.6e10", "PBEsol": "2.0e7, 1.9e8, 2.5e9, 1.1e10", "RPBE": "1.2e9, 5.2e9, 2.7e10, 6.6e10", "fastest_over_slowest": "62, 27, 10, 6.2"}}, "sites_and_saddles_in_r²SCAN+rVV10": {"terrace site": {"nearest_neighbours_A": "1 Re at 2.57, 1 Re at 2.58, 1 Re at 2.59", "distance_beyond_the_edge's_row_A": -3.87, "height_over_the_edge's_row_A": 2.1, "most_displaced_atom_of_the_slab": "Re, by 0.10 Å", "adatom's_Bader_charge_e": -0.32, "adatom's_Hirshfeld_moment_muB": 0.0, "change_in_the_work_function_eV": -0.22, "atoms_around_the_adatom_A": "Pd 0.00 0.00 0.00; Re 0.00 2.04 -1.55; Re -1.42 -0.32 -2.13; Re 1.42 -0.32 -2.13; Re 0.00 -2.61 -2.70; Re -2.76 1.99 -1.64; Re 2.76 1.99 -1.64; Re 0.00 0.95 -3.99"}, "saddle on the terrace": {"nearest_neighbours_A": "1 Re at 2.52, 1 Re at 2.55, 1 Re at 3.00", "distance_beyond_the_edge's_row_A": -3.39, "height_over_the_edge's_row_A": 2.19, "most_displaced_atom_of_the_slab": "Re, by 0.09 Å", "adatom's_Bader_charge_e": -0.28, "adatom's_Hirshfeld_moment_muB": 0.0, "change_in_the_work_function_eV": -0.2, "adatom's_rough_share_of_the_motion_along_the_path": 0.94, "atoms_around_the_adatom_A": "Pd 0.00 0.00 0.00; Re -0.87 1.59 -1.76; Re 0.59 -0.77 -2.35; Re 1.90 1.52 -1.75; Re -2.19 -0.73 -2.34; Re 0.54 3.81 -1.36; Re 3.32 -0.74 -2.38"}, "site at the brink": {"energy_over_the_terrace_site_eV": 0.12, "nearest_neighbours_A": "2 Re at 2.57, 1 Re at 2.64", "distance_beyond_the_edge's_row_A": -1.56, "height_over_the_edge's_row_A": 2.12, "most_displaced_atom_of_the_slab": "Re, by 0.09 Å", "adatom's_Bader_charge_e": -0.31, "adatom's_Hirshfeld_moment_muB": 0.0, "change_in_the_work_function_eV": -0.18, "atoms_around_the_adatom_A": "Pd 0.00 0.00 0.00; Re -1.43 -0.29 -2.11; Re 1.43 -0.29 -2.11; Re 0.00 2.00 -1.72; Re 0.00 -2.55 -2.71; Re -2.76 1.99 -1.71; Re 2.76 1.99 -1.71; Re 0.00 1.05 -4.00"}, "saddle of the descent by a hop": {"energy_over_the_terrace_site_eV": 0.357, "nearest_neighbours_A": "2 Re at 2.48", "distance_beyond_the_edge's_row_A": 1.01, "height_over_the_edge's_row_A": 1.79, "most_displaced_atom_of_the_slab": "Re, by 0.08 Å", "adatom's_Bader_charge_e": -0.35, "adatom's_Hirshfeld_moment_muB": 0.0, "change_in_the_work_function_eV": -0.13, "adatom's_rough_share_of_the_motion_along_the_path": 0.99, "atoms_around_the_adatom_A": "Pd 0.00 0.00 0.00; Re -1.44 -0.60 -1.92; Re 1.44 -0.60 -1.93; Re 0.00 -2.82 -2.44; Re 0.00 0.81 -3.66; Re -4.13 -0.58 -1.98; Re -2.75 -2.84 -2.44; Re 2.75 -2.84 -2.44"}, "site at the step's foot": {"energy_over_the_terrace_site_eV": -0.658, "nearest_neighbours_A": "1 Re at 2.63, 2 Re at 2.75, 2 Re at 2.77", "distance_beyond_the_edge's_row_A": 2.46, "height_over_the_edge's_row_A": 0.07, "most_displaced_atom_of_the_slab": "Re, by 0.10 Å", "adatom's_Bader_charge_e": -0.34, "adatom's_Hirshfeld_moment_muB": 0.0, "change_in_the_work_function_eV": -0.08, "atoms_around_the_adatom_A": "Pd 0.00 0.00 0.00; Re 0.00 -1.02 -2.42; Re -1.39 1.35 -1.95; Re 1.39 1.35 -1.96; Re -1.39 -2.31 -0.63; Re 1.39 -2.31 -0.63; Re -2.76 -0.99 -2.35; Re 2.76 -0.99 -2.35; Re 0.00 3.65 -1.47"}, "saddle along the step's foot": {"energy_over_the_terrace_site_eV": -0.23, "nearest_neighbours_A": "1 Re at 2.52, 1 Re at 2.55, 2 Re at 2.89", "distance_beyond_the_edge's_row_A": 2.4, "height_over_the_edge's_row_A": 0.16, "most_displaced_atom_of_the_slab": "Re, by 0.12 Å", "adatom's_Bader_charge_e": -0.25, "adatom's_Hirshfeld_moment_muB": 0.0, "change_in_the_work_function_eV": -0.09, "adatom's_rough_share_of_the_motion_along_the_path": 0.96, "atoms_around_the_adatom_A": "Pd 0.00 0.00 0.00; Re 0.00 -2.42 -0.70; Re 0.00 1.46 -2.09; Re 1.36 -0.90 -2.38; Re -1.36 -0.90 -2.38; Re 2.77 -2.29 -0.68; Re -2.77 -2.29 -0.68; Re 2.75 1.44 -2.07; Re -2.75 1.44 -2.07"}}, "clean_surface": {"work_function_eV": {"r²SCAN+rVV10": 4.77, "PBEsol": 4.76, "RPBE": 4.51}}, "free_atom": {"moment_muB": {"r²SCAN+rVV10": 0.0, "PBEsol": 0.0, "RPBE": 0.0}}, "run_times": ["r²SCAN+rVV10 relaxation of a bulk metal in the DFT code (2 atoms): 15 s on 8 vCPUs (AMD EPYC).", "r²SCAN+rVV10 relaxation of a clean slab (108 atoms): 2,513 s on 16 vCPUs (AMD EPYC 9755).", "search for sites and paths on the learned potential PET-MAD-S v1.6.0 (109 atoms): 707 s on 8 vCPUs (AMD EPYC).", "r²SCAN+rVV10 single points that steer the search in the DFT code, 8 runs (109 atoms): 14 to 30 s each on one H100.", "search for sites and paths on the learned potential PET-MAD-S v1.6.0, corrected to the DFT points so far, 3 runs (109 atoms): 407 to 705 s each on 8 vCPUs (AMD EPYC, Intel Xeon).", "r²SCAN+rVV10 points that settle a minimum, and its search for lower states, in the DFT code, 3 runs (109 atoms): 67 to 107 s each on one H100.", "r²SCAN+rVV10 points that settle a saddle, and its search for lower states, in the DFT code, 4 runs (109 atoms): 68 to 74 s each on one H100.", "r²SCAN+rVV10 single point of a clean slab, with the search for lower states, in the DFT code (108 atoms): 2,092 s on 16 vCPUs (AMD EPYC 9755).", "r²SCAN+rVV10 states of a free atom in the DFT code (1 atoms): 108 s on 8 vCPUs (AMD EPYC).", "r²SCAN+rVV10 single points for the adatom's vibrations in the DFT code, 6 runs (109 atoms): 32 to 58 s each on one H100.", "PBEsol relaxation of a bulk metal in the DFT code (2 atoms): 9 s on 8 vCPUs (AMD EPYC).", "PBEsol relaxation of a clean slab, 2 runs (108 atoms): 116 to 790 s each on 16 vCPUs (AMD EPYC, AMD EPYC 9755).", "PBEsol single point of a clean slab, with the search for lower states, in the DFT code (108 atoms): 512 s on 16 vCPUs (AMD EPYC).", "PBEsol states of a free atom in the DFT code (1 atoms): 14 s on 8 vCPUs (AMD EPYC).", "PBEsol points that settle a minimum, and its search for lower states, in the DFT code, 3 runs (109 atoms): 33 to 41 s each on one H100.", "PBEsol points that settle a saddle, and its search for lower states, in the DFT code, 4 runs (109 atoms): 42 to 64 s each on one H100.", "RPBE relaxation of a bulk metal in the DFT code (2 atoms): 8 s on 8 vCPUs (AMD EPYC).", "RPBE relaxation of a clean slab, 2 runs (108 atoms): 121 to 845 s each on 16 vCPUs (AMD EPYC, AMD EPYC 9755).", "RPBE single point of a clean slab, with the search for lower states, in the DFT code (108 atoms): 647 s on 16 vCPUs (AMD EPYC).", "RPBE states of a free atom in the DFT code (1 atoms): 18 s on 8 vCPUs (AMD EPYC).", "RPBE points that settle a minimum, and its search for lower states, in the DFT code, 3 runs (109 atoms): 36 to 47 s each on one H100.", "RPBE points that settle a saddle, and its search for lower states, in the DFT code, 4 runs (109 atoms): 42 to 84 s each on one H100."]}